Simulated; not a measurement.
{"formula": "SiC", "space_group": "P6_3mc", "property": "point defect", "of": {"defect": "Al on C's site", "site": ["C", "2a", 0, 0, 0.1719]}, "method": {"name": "r²SCAN supercell at one k-point, searched from several starting structures in PBEsol, corrected for its size, and set against HSE06's band edges", "program": "VASP 6.6.1, with our DFT code for the band edges and the permittivity, and pydefect 0.10.1 for the correction", "known_error": "Twenty-four acceptors' levels were 0.26 eV from measured ones on average, and mostly too deep; formation energies were 0.5 eV off for Schottky and Frenkel pairs, nearly all in halides, and a like calculation of neutral oxygen vacancies was 0.8 eV off."}, "notes": ["The remaining notes are on the crystal's structure and ground state.", "The gap in r²SCAN is typically 20 to 30% too narrow, by our tests."], "caution": "Some of these results are doubtful; see the notes after them.", "structure": {"cell": {"a": 3.078, "c": 40.289}, "sites": [["Si", "2a", 0, 0, 0], ["Si", "2a", 0, 0, 0.125], ["Si", "2a", 0, 0, 0.2501], ["Si", "2b", "1/3", "2/3", 0.0625], ["Si", "2b", "1/3", "2/3", 0.3125], ["Si", "2b", "1/3", "2/3", 0.4376], ["Si", "2b", "1/3", "2/3", 0.6876], ["Si", "2b", "1/3", "2/3", 0.8751], ["C", "2a", 0, 0, 0.0469], ["C", "2a", 0, 0, 0.1719], ["C", "2a", 0, 0, 0.297], ["C", "2b", "1/3", "2/3", 0.1095], ["C", "2b", "1/3", "2/3", 0.3594], ["C", "2b", "1/3", "2/3", 0.4844], ["C", "2b", "1/3", "2/3", 0.7346], ["C", "2b", "1/3", "2/3", 0.9221]], "relaxed_in": "r²SCAN", "starting_structure": "a calculated one from the Materials Project"}, "values": {"stable_charges": null, "transition_levels": null, "formation_energy_with_fermi_level_at_valence_band_top_eV": null, "formation_energy_with_fermi_level_in_mid_gap_eV": null}, "ground_state": {"method": "r²SCAN", "program": "our DFT code", "energy_above_hull_meV_per_atom": 0, "magnetic_order": "none"}, "notes_on_the_results": {"notes": ["Charges from +3 to −1 were calculated, in a supercell of 288 atoms whose images lie 9.2 Å apart. There, at one mean-value k-point, away from Γ, VASP relaxed 16 defect structures with PBEsol, and then, with r²SCAN, the best at each charge that the defect held. A relaxation stops, often at its first step in the second functional, once it is predicted to gain under 4 meV more in the first or 8 meV in the second, and that gain is counted. One that runs out of steps may have up to 50 meV left. The size correction (after Kumagai and Oba) uses a static permittivity of 9.8 to 10.3 by axis. Of three sites it is on the one that is lowest at a charge of −1, by 0.04 and 0.08 eV in PBEsol. Its other charges were started only there, and on another site its levels may differ. Of the eight sites that C has, only three were calculated.", "The band edges are HSE06's, by our DFT code, 2.9 eV apart. Aligned by the mean electrostatic potential, HSE06's valence-band top lies 0.49 eV below r²SCAN's, and its conduction-band bottom 0.03 eV above r²SCAN's, whose gap is 2.35 eV with the supercell's settings. Unless it is said below, a deep level stays put while those edges move, so its depth changes by that edge's shift.", "The defect's levels aren't settled, since at a charge of +3 and +2 a run didn't finish or didn't settle.", "The study goes on without counting those runs of the defect, so none of the numbers below is settled. As the Fermi level rises through the gap, the defect's charge goes from +3 to +1, then 0, then −1. (+3/+1) lies 1.22 eV above the valence-band top and 1.66 eV below the conduction-band bottom. It takes more than one electron at once, but there the charge +2 lies 0.09 eV higher, so near that a negative U isn't shown. (+1/0) lies 1.47 eV above the valence-band top and 1.40 eV below the conduction-band bottom. (0/−1) lies 2.30 eV above the valence-band top and 0.57 eV below the conduction-band bottom. A missing state could only deepen the acceptor level.", "At a charge of −1, it has 4 Si at 2.17 Å, where C had 4 Si at 1.89 Å. At a charge of 0, with one unpaired electron and 75% of the atoms' spin on two Si, one Al and two C, it has 4 Si at 2.16 to 2.23 Å, where C had 4 Si at 1.89 Å. At a charge of +1, with two unpaired electrons and 41% of the atoms' spin on one Al and two Si, it has 4 Si at 2.18 to 2.26 Å, where C had 4 Si at 1.89 Å. At a charge of +3, it has 4 Si at 2.22 to 2.37 Å, where C had 4 Si at 1.89 Å.", "Formation energy, not settled: 7.23 eV with the Fermi level in mid-gap (3.37 eV at the valence-band top and 6.70 eV at the conduction-band bottom), under the conditions of growth that favour the defect most, with chemical potentials, counted from the elements at 0 K, of 0.00 eV for Al and −0.60 eV for C, in equilibrium with elemental Al and elemental Si.", "At a charge of −1 the defect can capture a hole from the valence-band top, which frees 2.30 eV. Its luminescence isn't settled, since its levels aren't, so these numbers are only for information. The atoms then move, by 1.0 amu^½ Å in mass-weighted distance, and give 0.33 eV to phonons, so the emission peaks at 1.97 eV. By the forces that set off that motion, the phonons' mean energy is 98 meV, and so the Huang–Rhys factor is 3.4. That makes the band 0.42 eV wide at half its height in the cold, and 0.43 eV at 300 K. The two states' parabolas cross 3.0 eV up, which is the classical barrier to capture without light. Any error in HSE06's gap passes into these energies.", "At a charge of +3 and +2 at least one starting structure didn't settle, or rearranged the whole cell, and is left out. The spin isn't settled, since with no unpaired electrons the charge of +1 lies only about 0.04 eV higher than with two. Not every starting structure settled in the search for a distortion that traps a hole at a charge of −1, so a lower state at a charge of 0 may have been missed.", "No charge more positive than +3 was calculated, though it may reach one, so a level may be missing, and the formation energy too high. Each charge's spin was chosen at a k-point that splits degenerate levels, and in PBEsol unless another came close there, so a higher one may be the true one. Only the nearest neighbours are listed, so longer bonds may be left out.", "The remaining notes are on the crystal's structure and ground state.", "One structure of this formula that might lie lower, SiC (a second form in space group R3m, with 98 atoms in its primitive cell), went uncalculated, so the energy above the hull may be too low."]}, "run_times": {"this_property": ["Our DFT code, r²SCAN single point (32 atoms, 64 k-points): 8 s on 4 vCPUs (AMD EPYC).", "Our DFT code, HSE06 single point (32 atoms, 64 k-points): 62 s on 16 vCPUs (AMD EPYC).", "Our DFT code, r²SCAN single point with band energies (32 atoms, 100 k-points, bands at 4 k-points): 11 s on 4 vCPUs (AMD EPYC).", "Our DFT code, r²SCAN DFPT Γ-point phonons, permittivity and Born charges with their ground state (32 atoms, 64 k-points, further k-points of its own for the field's response): 94 s on 16 vCPUs (AMD EPYC).", "pydefect, finite-size charge corrections, 17 runs: 4 to 7 s each on 4 vCPUs, summing to 80 s.", "Its runs, timed or not, include those on the perfect crystal, and any on an element, but not those behind its hull of competing phases."]}}